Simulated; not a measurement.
{"material": "amorphous SiO₂/largely crystalline HfO₂ with an oxide layer of 50% Ac and 50% Tl, at 3.6×10¹⁴ cations/cm²", "family": "thinner and thicker dipole layers between amorphous silica and largely crystalline hafnia", "design": {"dopant": "Ac", "codopant": "Tl", "share": 50, "cations": 4}, "added_cations_1e14_per_cm2": {"Ac": 1.81, "Tl": 1.81}, "method": "Learned potentials made this structure. NEP89 quenched the two films, and PET-MAD relaxed them, and then, with every mass set to 25 u, melted the middle of the stack at 5000 K, held it at 3200 K for 4.5 ps, cooled it to 1400 K in 9 ps and then to 100 K, and relaxed it. r²SCAN at 500 eV (PAW, Γ point, dipole correction) then relaxed it for up to 12 steps, towards 0.12 eV/Å. Atoms tagged 0 stayed where the potentials put them, and those tagged 2 moved as one body. The undoped stacks' and crystalline oxides' values were calculated beforehand in the DFT code, with the same PAW files. A threshold shift is the vacuum step of a blank, which is the same stack with a layer of HfO₂, less this stack's. The blank's layer has as many cations as this one. What HSE06 adds to the blank is taken from a blank with eight. No cell was tested for whether bonds still join the silica to the hafnia.", "check_against_measurements": "At this dose the method failed its check. With La, Al and Y, mean shifts from the blank were 0.165 V off, where predicting no shift gives 0.166, though the three came out in the measured order. From the stack with no layer, which wasn't the check's zero, they were 0.05 V off. The measured values were interpolated or scaled from other doses, and the other elements and quantities are unchecked at this one. No measured shift was compared for Ac. No measured shift was compared for Tl.", "limits": "There is no silicon channel, gate metal or fixed charge, and the layer was put at the interface by hand. The potentials have no explicit long-range electrostatics. PET-MAD's energies favour large dipoles more than r²SCAN's do, so it probably exaggerates differences between layers. The slab's free faces can set its gap. The melt's height is fixed by an assumed volume for each oxide, which the added thickness mostly repeats.", "note": "This is one small glass. Its step scatters from glass to glass by 0.6 to 1.2 V, depending on the layer, so only the mean of many is a prediction. A state's shares are as the DFT code divides it among the atoms, and another division would give other shares.", "zero_of_the_shifts": "The blank only adds HfO₂ to HfO₂, which should shift nothing, yet its vacuum step lies 0.21 ± 0.05 V from that of the stack with no layer, for an unknown cause. So the zero of these shifts is unsure by about that much, and those from the blank were mostly more negative than the measured ones.", "threshold_shift_of_all_cells_V": {"mean": -0.551, "standard_error": 0.073, "cells": 127, "mean_from_the_stack_with_no_layer": -0.332}, "r2SCAN": {"vacuum_step_hafnia_less_silica_eV": -0.701, "slab_gap_eV": 3.463, "highest_filled_state_shares": {"Si": 0.04, "O": 0.58, "Hf": 0.0, "Tl": 0.38, "Ac": 0.0}, "lowest_empty_state_shares": {"Si": 0.01, "O": 0.37, "Hf": 0.38, "Tl": 0.23, "Ac": 0.01}, "threshold_shift_V": -0.62, "largest_force_left_eV_per_angstrom": 0.106, "dopants": {"Ac": {"effective_coordination_number": 5.16, "oxygen_bond_angstrom": 2.547, "share_of_its_oxygens_on_Si": 0.6, "share_of_its_oxygens_on_Hf": 0.6}, "Tl": {"effective_coordination_number": 4.87, "oxygen_bond_angstrom": 2.749, "share_of_its_oxygens_on_Si": 0.83, "share_of_its_oxygens_on_Hf": 0.25}}, "Si_O_Si_bridges": 42, "oxygens_on_one_Si": 12, "O_O_bonds": 0}, "structure_from_the_learned_potentials": {"cell_angstrom": [10.5, 10.5, 28.0], "elements": "Si Si O O O O Si Si O Si Si Si O O Si O O O O O Si Si Si O Si Si O O Si Si O Si O O O O O Si Si O O O O O O O O O O O Si O Si O O O Si O O O Si O O O O O O O O Si Si O O O O O Hf Hf Hf O O O Hf O O O O O Hf O Hf O Hf O O O O Hf O O Hf O Hf Hf Hf O O Hf Hf O Hf O O O O O Hf O O O O O Hf Hf Hf O Hf O Hf O O O O O O Hf O O O O O Hf O Hf O Tl O O Tl Ac Ac O", "tags": "11101110100010000010101010011111000100001110011001001010010111100110010111211111121212222121212112221222111211222212111221212112221111222222112111111111", "positions_angstrom": [[0.434, 0.34, 13.37], [8.196, 0.982, 9.207], [1.788, 5.596, 9.467], [2.651, 1.291, 7.234], [2.816, 7.537, 12.223], [9.383, 0.434, 10.137], [2.855, 9.137, 12.595], [8.625, 1.405, 6.125], [7.6, 7.893, 12.832], [2.862, 2.906, 7.165], [1.826, 6.92, 8.517], [10.411, 3.842, 6.075], [4.032, 5.844, 10.331], [6.499, 3.457, 7.398], [7.624, 4.631, 7.442], [4.256, 3.054, 6.243], [7.015, 5.874, 6.618], [8.949, 10.359, 5.702], [6.307, 10.084, 11.803], [7.37, 8.236, 5.576], [0.27, 1.296, 10.389], [3.783, 0.12, 7.272], [3.04, 4.612, 9.873], [3.461, 9.398, 6.24], [6.672, 8.535, 11.658], [7.291, 8.768, 8.783], [8.755, 1.414, 7.768], [3.993, 5.382, 12.887], [7.731, 3.998, 13.29], [7.187, 3.864, 10.183], [6.166, 3.589, 13.501], [4.091, 6.597, 11.758], [2.096, 7.242, 5.371], [6.136, 8.044, 7.892], [7.091, 1.838, 5.638], [9.441, 10.41, 13.79], [9.135, 4.276, 6.988], [0.604, 6.722, 5.859], [6.324, 7.329, 6.429], [3.176, 3.6, 8.623], [1.45, 9.53, 13.297], [1.386, 0.429, 9.538], [7.512, 2.257, 9.934], [7.843, 4.937, 9.006], [9.776, 2.42, 5.493], [7.401, 8.121, 10.247], [1.728, 8.299, 9.398], [1.421, 3.504, 6.658], [3.222, 7.095, 7.694], [7.927, 4.142, 11.654], [3.409, 7.758, 6.216], [8.639, 8.682, 7.823], [7.428, 7.025, 14.186], [4.869, 7.239, 5.707], [3.092, 9.913, 11.18], [10.0, 7.893, 5.594], [8.78, 8.806, 6.175], [0.719, 1.373, 14.596], [7.026, 10.352, 9.03], [5.627, 3.695, 10.495], [2.847, 4.098, 12.849], [3.661, 2.972, 13.701], [8.58, 2.862, 14.04], [5.224, 0.85, 7.047], [3.758, 9.966, 8.733], [7.991, 5.491, 13.944], [2.84, 3.697, 11.23], [0.204, 5.249, 5.238], [0.657, 6.54, 7.476], [2.441, 9.748, 9.682], [5.748, 2.313, 6.526], [0.163, 2.803, 9.962], [6.061, 4.254, 16.416], [3.844, 2.001, 17.822], [7.929, 2.461, 22.757], [8.512, 7.265, 17.999], [5.122, 4.825, 14.803], [2.174, 6.122, 16.946], [5.139, 7.735, 18.703], [3.426, 4.987, 15.793], [1.453, 4.51, 13.435], [2.679, 5.966, 22.75], [2.493, 9.208, 17.44], [10.37, 2.464, 22.699], [9.28, 9.691, 18.148], [7.931, 5.96, 22.752], [2.672, 9.465, 22.754], [10.324, 7.717, 20.743], [9.075, 7.713, 22.329], [3.852, 9.484, 18.892], [6.488, 9.461, 21.229], [6.337, 2.319, 19.046], [9.076, 0.71, 22.331], [0.913, 2.476, 19.114], [7.602, 4.208, 20.94], [5.824, 8.034, 16.823], [5.791, 6.778, 14.49], [3.822, 0.712, 22.33], [5.074, 0.711, 20.745], [7.604, 0.709, 20.943], [9.051, 1.299, 15.226], [5.075, 7.71, 20.742], [3.822, 7.714, 22.326], [3.825, 4.213, 22.331], [7.703, 8.899, 17.073], [6.44, 9.45, 18.918], [1.062, 4.406, 16.906], [1.239, 5.966, 21.223], [10.206, 7.815, 18.653], [6.169, 5.982, 19.08], [6.489, 5.96, 21.228], [7.603, 7.712, 20.941], [5.074, 4.212, 20.746], [10.326, 0.712, 20.744], [1.132, 9.398, 19.117], [10.371, 5.965, 22.696], [4.666, 8.677, 15.26], [1.516, 0.356, 17.077], [9.793, 1.873, 17.029], [2.352, 7.717, 20.935], [2.354, 0.716, 20.938], [4.165, 10.163, 16.44], [6.488, 2.458, 21.23], [6.624, 4.172, 18.291], [1.236, 9.466, 21.224], [3.377, 6.924, 18.245], [4.994, 0.713, 18.585], [10.367, 9.466, 22.699], [1.239, 2.465, 21.226], [2.677, 2.465, 22.755], [4.09, 9.555, 13.534], [5.347, 7.558, 11.743], [0.781, 5.958, 18.99], [7.628, 0.154, 16.032], [5.113, 9.461, 22.697], [9.076, 4.21, 22.327], [5.119, 2.461, 22.703], [5.121, 5.965, 22.702], [7.924, 9.462, 22.762], [2.353, 4.214, 20.94], [3.043, 7.805, 15.771], [10.425, 4.129, 18.539], [10.325, 4.211, 20.741], [0.091, 0.688, 18.454], [0.64, 1.094, 11.964], [0.383, 6.689, 13.879], [8.537, 4.226, 18.158], [0.932, 7.758, 17.029], [10.386, 4.818, 11.108], [5.231, 1.693, 11.76], [2.379, 2.468, 16.003], [8.106, 7.829, 15.368]]}, "structure_after_r2SCAN": {"cell_angstrom": [10.5, 10.5, 28.0], "elements": "Si Si O O O O Si Si O Si Si Si O O Si O O O O O Si Si Si O Si Si O O Si Si O Si O O O O O Si Si O O O O O O O O O O O Si O Si O O O Si O O O Si O O O O O O O O Si Si O O O O O Hf Hf Hf O O O Hf O O O O O Hf O Hf O Hf O O O O Hf O O Hf O Hf Hf Hf O O Hf Hf O Hf O O O O O Hf O O O O O Hf Hf Hf O Hf O Hf O O O O O O Hf O O O O O Hf O Hf O Tl O O Tl Ac Ac O", "tags": "11101110100010000010101010011111000100001110011001001010010111100110010111211111121212222121212112221222111211222212111221212112221111222222112111111111", "positions_angstrom": [[0.506, 0.231, 13.316], [8.205, 0.972, 9.207], [1.815, 5.606, 9.47], [2.651, 1.291, 7.234], [2.922, 7.487, 12.168], [9.393, 0.421, 10.129], [2.936, 9.08, 12.55], [8.625, 1.405, 6.125], [7.773, 7.733, 12.737], [2.862, 2.906, 7.165], [1.826, 6.92, 8.517], [10.411, 3.842, 6.075], [4.099, 5.838, 10.275], [6.499, 3.457, 7.398], [7.624, 4.631, 7.442], [4.256, 3.054, 6.243], [7.015, 5.874, 6.618], [8.949, 10.359, 5.702], [6.468, 10.0, 11.873], [7.37, 8.236, 5.576], [0.289, 1.271, 10.376], [3.783, 0.12, 7.272], [3.074, 4.626, 9.862], [3.461, 9.398, 6.24], [6.805, 8.459, 11.652], [7.291, 8.768, 8.783], [8.755, 1.414, 7.768], [4.135, 5.34, 12.845], [7.891, 3.879, 13.232], [7.223, 3.857, 10.182], [6.338, 3.432, 13.439], [4.202, 6.555, 11.718], [2.096, 7.242, 5.371], [6.136, 8.044, 7.892], [7.091, 1.838, 5.638], [9.519, 10.307, 13.754], [9.135, 4.276, 6.988], [0.604, 6.722, 5.859], [6.324, 7.329, 6.429], [3.176, 3.6, 8.623], [1.512, 9.419, 13.245], [1.395, 0.427, 9.495], [7.521, 2.249, 9.911], [7.843, 4.937, 9.006], [9.776, 2.42, 5.493], [7.478, 8.084, 10.211], [1.71, 8.302, 9.382], [1.421, 3.504, 6.658], [3.222, 7.095, 7.694], [8.054, 4.1, 11.605], [3.409, 7.758, 6.216], [8.639, 8.682, 7.823], [7.599, 6.898, 14.109], [4.869, 7.239, 5.707], [3.112, 9.891, 11.15], [10.0, 7.893, 5.594], [8.78, 8.806, 6.175], [0.828, 1.251, 14.536], [7.026, 10.352, 9.03], [5.677, 3.704, 10.541], [2.96, 4.085, 12.838], [3.803, 2.905, 13.591], [8.775, 2.766, 13.966], [5.224, 0.85, 7.047], [3.758, 9.966, 8.733], [8.139, 5.355, 13.914], [2.852, 3.73, 11.214], [0.204, 5.249, 5.238], [0.657, 6.54, 7.476], [2.438, 9.741, 9.669], [5.748, 2.313, 6.526], [0.17, 2.789, 9.991], [6.306, 4.107, 16.289], [4.069, 1.857, 17.784], [8.212, 2.266, 22.585], [8.755, 7.104, 17.846], [5.325, 4.718, 14.721], [2.382, 5.953, 16.829], [5.372, 7.541, 18.548], [3.665, 4.821, 15.735], [1.61, 4.5, 13.503], [2.962, 5.771, 22.579], [2.749, 9.045, 17.302], [10.654, 2.269, 22.528], [9.553, 9.519, 18.004], [8.214, 5.765, 22.58], [2.956, 9.27, 22.582], [10.608, 7.522, 20.571], [9.359, 7.518, 22.158], [4.129, 9.3, 18.737], [6.772, 9.266, 21.058], [6.63, 2.112, 18.878], [9.36, 0.515, 22.16], [1.203, 2.296, 18.948], [7.885, 4.013, 20.768], [6.044, 7.921, 16.682], [5.971, 6.671, 14.407], [4.106, 0.517, 22.158], [5.358, 0.516, 20.573], [7.887, 0.514, 20.772], [9.208, 1.22, 15.187], [5.359, 7.515, 20.571], [4.106, 7.519, 22.155], [4.108, 4.018, 22.16], [7.93, 8.768, 16.994], [6.728, 9.236, 18.792], [1.254, 4.254, 16.743], [1.523, 5.771, 21.052], [10.456, 7.629, 18.486], [6.419, 5.804, 18.918], [6.772, 5.765, 21.057], [7.886, 7.517, 20.77], [5.358, 4.016, 20.575], [10.61, 0.517, 20.572], [1.408, 9.202, 18.955], [10.655, 5.77, 22.525], [4.897, 8.586, 15.12], [1.738, 0.169, 16.912], [10.025, 1.768, 16.975], [2.636, 7.522, 20.764], [2.637, 0.52, 20.766], [4.426, 10.05, 16.332], [6.771, 2.263, 21.058], [6.859, 3.99, 18.162], [1.52, 9.271, 21.053], [3.603, 6.757, 18.104], [5.26, 0.546, 18.394], [10.65, 9.271, 22.527], [1.523, 2.27, 21.055], [2.961, 2.27, 22.584], [4.157, 9.538, 13.478], [5.459, 7.512, 11.735], [1.045, 5.768, 18.81], [7.792, 0.073, 16.014], [5.397, 9.266, 22.525], [9.359, 4.015, 22.155], [5.403, 2.266, 22.532], [5.405, 5.77, 22.531], [8.208, 9.266, 22.59], [2.637, 4.019, 20.768], [3.304, 7.682, 15.639], [10.654, 3.92, 18.371], [10.609, 4.016, 20.57], [0.359, 0.512, 18.32], [0.706, 1.008, 11.924], [0.442, 6.775, 13.927], [8.763, 4.087, 18.022], [1.156, 7.593, 16.842], [10.503, 4.776, 11.195], [5.322, 1.627, 11.808], [2.57, 2.324, 15.917], [8.32, 7.719, 15.251]]}, "run_times": ["melt and quench of 2 cells with the learned potential PET-MAD, 64 runs (152 atoms): 2,760 to 8,044 s each on 4 vCPUs (AMD EPYC).", "r²SCAN relaxation, 127 runs (152 atoms): 263 to 1,882 s each on 16 vCPUs (AMD EPYC, Intel Xeon).", "HSE06 single point, 4 runs (152 atoms): 665 to 1,235 s each on 16 vCPUs (AMD EPYC, Intel Xeon)."]}